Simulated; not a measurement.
{"formula": "NaTaO3", "space_group": "P4/mbm", "property": "relaxed structure and formation energy", "method": {"name": "r²SCAN", "program": "dft", "known_error": "On oxides and halides in our tests, it missed measured formation enthalpies by 0.07 eV per atom and volumes by 1% on average. Its competing phases and elements may have used any of our builds. Put on one zero, their energies agreed within 0.13 meV per atom in nine of ten, but about one magnetic run in fifty ended in another state."}, "notes": ["The values with spin–orbit coupling rest on a further run, with no atom moved. All the others leave it out.", "The hull is built from a list of measured and predicted phases of these elements, in the same method. Most of those were relaxed by a learned potential and then loosely by DFT, which in a few left the potential's cell as it was.", "In our tests the cohesive energies of 22 transition metals missed by 0.4 eV per atom on average, and a compound carries its elements' errors in proportion.", "A label such as O1 counts that element's sites, in the structure's order.", "The formation energy is relative to bcc Na, bcc Ta and O₂ molecules.", "A real form can lie above another if it is made at high pressure or temperature. DFT can also misrank two forms, as r²SCAN puts rutile above anatase, and hcp Co above bcc.", "The gap in r²SCAN is typically 20 to 30% too narrow, by our tests.", "With spin–orbit coupling a gap in r²SCAN is usually too narrow, so it needn't be nearer the real one than the gap without."], "values": {"formation_energy_eV_per_atom": -2.891, "energy_above_hull_meV_per_atom": 8, "cohesive_energy_eV_per_atom": 6.4, "band_gap_eV": 2.83, "gap_is_direct": false, "least_direct_gap_eV": 3.2, "density_g_per_cm3": 7.05, "volume_Å3_per_atom": 11.88, "magnetic_order": "none", "formation_energy_with_spin_orbit_eV_per_atom": -2.888, "band_gap_with_spin_orbit_eV": 2.68, "least_direct_gap_with_spin_orbit_eV": 3.18, "dimensions_of_bonding": 3, "is_polar": false, "nearest_neighbours_Å": {"Ta–O": 1.98, "Na–O": 2.5}, "neighbours": {"Na": "12 O (4 at 2.50, 4 at 2.74 and 4 at 3.06 Å) [distorted NaO₁₂ cuboctahedron]", "Ta": "6 O at 1.98 Å [TaO₆ octahedron]", "O1": "2 Ta at 1.98 Å (180° apart) and 4 Na at 2.74 Å", "O2": "2 Ta at 1.98 Å (157° apart) and 4 Na (2 at 2.50 and 2 at 3.06 Å)"}, "shortest_distances_of_other_pairs_Å": {"Na–Ta": 3.38, "Na–Na": 3.87, "Ta–Ta": 3.87}, "lowest_mixture_of_other_formulas": [{"formula": "Na2Ta4O11", "space_group": "R-3c", "share_of_atoms": 0.68, "formation_energy_eV_per_atom": -2.994, "structure_is_from": "the Materials Project"}, {"formula": "Na3TaO4", "space_group": "C2/m", "share_of_atoms": 0.32, "formation_energy_eV_per_atom": -2.521, "structure_is_by_analogy": true}], "energy_above_that_mixture_meV_per_atom": -48}, "measured": ["Measured at 878 K: a = 5.555 Å and c = 3.934 Å (Darlington and Knight, Acta Crystallographica B, 1999; COD 2002945). That crystal was hot, and may have another form when cold. The relaxed one has no thermal expansion. The relaxed volume is 2.2% smaller. In the measured cell, the relaxed fractional coordinates put every atom within 0.24 Å of its measured place.", "Measured on NaTaO3 (perovskite): band gap 4.0 eV (approximate value).", "Measured on NaTaO3 (perovskite, Pnma): band gap 4.0 eV (powder, solid-state synthesis at 850 °C).", "Measured on NaTaO3 (phase not stated): band gap 4.0 eV (powder, NiO-loaded photocatalyst).", "Measured on NaTaO3 (perovskite, Pnma): band gap 4.0 eV (approximate).", "Measured on NaTaO3 (orthorhombic perovskite, Pnma): band gap 4.0 eV.", "Measured on NaTaO3 (Pnma): density 7.127 g/cm³ (single crystal).", "Measured on NaTaO3 (orthorhombic perovskite, Pnma): formation enthalpy -1378 kJ/mol (powder, 298 K, oxide melt solution calorimetry with thermochemical cycle).", "Measured on NaTaO3 (orthorhombic perovskite, Pnma): formation enthalpy -1378 kJ/mol, or -2.856 eV/atom (powder, 298 K, oxide melt solution calorimetry with thermochemical cycle).", "Measured on NaTaO3 (Pnma): volume 12.54 Å³/atom (diffraction)."], "structure": {"cell": {"a": 5.48, "c": 3.955}, "sites": [["Na", "2c", 0, 0.5, 0.5], ["Ta", "2a", 0, 0, 0], ["O", "2b", 0, 0, 0.5], ["O", "4g", 0.1984, 0.6984, 0]], "relaxed_in": "r²SCAN", "before_relaxation": {"source": "a measured one from the Crystallography Open Database", "space_group": "P4/mbm", "cell": {"a": 5.555, "c": 3.934}, "sites": [["Na", "2c", 0, 0.5, 0.5], ["Ta", "2a", 0, 0, 0], ["O", "2b", 0, 0, 0.5], ["O", "4g", 0.2287, 0.7287, 0]]}}, "notes_on_the_results": {"notes": ["DFT reaches this structure both by itself and after a learned potential has taken the relaxation's first steps. No distortion of lower symmetry was looked for, except any that an order of spins or orbitals brings, so the crystal may be unstable against one.", "Through its 12 O, Na shares faces with 6 Na and 8 Ta, and corners with 12 Na. Through its 6 O, Ta shares faces with 8 Na, and corners with 6 Ta (Ta–O–Ta 157 to 180°).", "The crystal lies 8 meV per atom above another structure of this formula, a measured one (COD 2310716) in space group Pnma. That structure has a formation energy of −2.898 eV per atom and 11.7 Å³ per atom, and is listed with 20 atoms in its primitive cell. On its own mesh of k-points, that structure's gap is 3.2 eV in r²SCAN.", "The relaxed crystal is itself among the listed phases, one from the Materials Project, and the Materials Project or the COD lists a sample in its space group.", "No moments survive from a start with parallel spins.", "The band gap is indirect, from Z to Γ. The least direct gap lies at Z."]}, "run_times": {"relaxation_and_ground_state": ["The learned potential PET-MAD, first guess at the structure, which DFT may not use (10 atoms): 11 s on 4 vCPUs (AMD EPYC).", "r²SCAN single point, 4 runs (10 atoms): from 2 s (48 k-points) to 14 s (300 k-points) on 4 vCPUs, summing to 33 s.", "r²SCAN relaxation, 2 runs (10 atoms): 6 s (72 k-points, 6 steps) and 9 s (48 k-points, 5 steps) on 4 vCPUs (Intel Xeon).", "r²SCAN single point with band energies, 4 runs (10 atoms, 72 k-points): from 3 s (bands at 27 k-points) to 6 s (bands at 58 k-points) on 4 vCPUs, summing to 18 s.", "r²SCAN+SOC single point with band energies, 2 runs (10 atoms, 48 k-points): 8 s (bands at 10 k-points) and 13 s (with a search for the band edges over many further k-points) on 4 vCPUs (Intel Xeon).", "Together these used 6.5 vCPU-minutes."]}}